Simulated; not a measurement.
{"material": "amorphous Al₄₆Hf₂₄Si₁₇Zr₁₃ oxide", "family": "amorphous high-κ oxides", "design": {"base": "Al", "second": "Hf", "second_percent": 24, "third": "Zr", "third_percent": 13, "fourth": "Si", "fourth_percent": 17, "nitrogen": 0}, "nominal_atomic_percent": {"Al": 16.61, "Hf": 8.66, "O": 63.9, "Si": 6.14, "Zr": 4.69}, "method": "One cell of this glass, which learned potentials quenched from the melt and DFT then relaxed. One cell's values scatter about the glass's. Springs kept the hot anions from pairing. So fast a quench leaves more disorder than a real glass has, and the composition may really crystallise or unmix. VASP then calculated the cells in r²SCAN+rVV10 at one k-point, without spin. A cell counts as relaxed if no force is over 0.15 eV/Å. A learned potential proposes how the ions follow a strain or a field, and directions in which it slides are pinned. That can leave one cell's modulus a fifth too high. The moduli are Voigt's averages, an upper bound. Neighbours are counted within 1.32 times the cation's usual distance to its three nearest anions, and their means are over the cations. The mean bond length averages each kind of bond's median. The formation energy is from the elements' crystals and molecules, whose runs had their own cutoff and k-meshes, with no correction. The electrons' responses are plain r²SCAN's. The spectrum is of independent electrons on a finer mesh, with the empty bands raised by HSE06's shift. Tauc's line is fitted where α is 30,000 to 200,000 per cm, and no gap is given where it ends well below the cells' lowest transitions. The index is at 633 nm, from ε∞ in a finite field, with that spectrum's dispersion.", "check_against_measurements": {"summary": "Against measurements on dense films and bulk glasses of oxides and oxynitrides, this method's mean error, and its root-mean-square error in a change, were: density 1% low and 5% (45 cases); Young's modulus 18% low and 21% (29 cases); index 1% high and 3% (34 cases); dielectric constant κ 3% low and 37% (76 cases); Tauc gap 13% low and 23% (31 cases, and 1 with no value). Over amorphous materials of all sorts, they were 1% high and 2% for 50 bond lengths, and 1% high and 13% for 53 coordination numbers. No formation energy or thermal conductivity was compared.", "properties": {"density": {"bar": "met", "least_change_taken_as_resolved": "12%"}, "Young's modulus": {"bar": "missed, with an error in a change of 21% (23% among films), against a bar of 11% and 64% for predicting no change", "least_change_taken_as_resolved": "26%"}, "refractive index": {"bar": "missed, with an error in a change of 4.1% among films, against a bar of 3.5% and 19% for predicting no change", "least_change_taken_as_resolved": "7%"}, "dielectric constant κ": {"bar": "missed, with an error in a change of 37% (45% among films), against a bar of 15% and 90% for predicting no change", "least_change_taken_as_resolved": "57%"}, "Tauc gap": {"bar": "missed, with an error in a change of 23%, against a bar of 9% and 39% for predicting no change", "least_change_taken_as_resolved": "26%"}, "mean bond length": {"bar": "missed, with an error in a change of 2.7% among films, against a bar of 2% and 22% for predicting no change", "least_change_taken_as_resolved": "4%"}, "mean coordination number": {"bar": "missed, with an error in a change of 13% (15% among films), against a bar of 10% and 69% for predicting no change", "least_change_taken_as_resolved": "17%"}}}, "atoms_in_the_cell": {"Al": 16, "Hf": 9, "O": 62, "Si": 6, "Zr": 4}, "density_g_per_cm3": 5.247, "youngs_modulus_gpa": 143.373, "mean_coordination": 5.2, "mean_bond_length_angstrom": 1.935, "formation_energy_ev_per_atom": -3.348, "bulk_modulus_gpa": 107.295, "shear_modulus_gpa": 56.124, "failures": [], "structure_from_the_learned_potential": {"cubic_cell_side_angstrom": 10.448, "positions_angstrom": {"Al": [[9.652, 2.764, 2.369], [5.894, 4.887, 6.342], [5.082, 8.909, 5.454], [5.364, 1.552, 5.315], [4.271, 9.106, 0.148], [5.928, 0.13, 2.181], [4.027, 1.851, 0.845], [0.993, 4.405, 4.081], [7.855, 0.368, 4.133], [2.724, 2.849, 8.704], [1.699, 7.888, 9.616], [0.9, 5.043, 9.265], [7.017, 4.385, 9.585], [4.931, 4.593, 1.876], [1.894, 3.503, 1.176], [10.348, 2.746, 7.279]], "Hf": [[9.376, 5.859, 6.274], [3.379, 6.969, 3.69], [7.219, 7.379, 4.152], [7.477, 2.363, 7.348], [0.199, 8.357, 4.191], [1.857, 10.321, 1.808], [6.316, 7.113, 0.729], [4.032, 5.569, 9.157], [8.952, 7.502, 9.053]], "O": [[10.107, 5.868, 8.193], [4.279, 0.029, 5.381], [1.87, 0.764, 3.566], [8.437, 8.119, 0.673], [0.163, 7.305, 10.253], [8.975, 7.513, 5.123], [10.126, 7.203, 2.729], [5.67, 8.911, 1.327], [6.227, 1.483, 0.996], [2.13, 8.508, 3.177], [4.608, 10.024, 9.163], [1.017, 3.419, 8.419], [6.781, 9.281, 4.511], [10.342, 9.911, 1.509], [4.362, 5.046, 5.36], [2.764, 4.103, 10.028], [5.571, 4.913, 0.104], [3.704, 3.352, 1.779], [4.076, 0.24, 1.601], [2.106, 5.554, 3.44], [8.977, 3.763, 6.802], [0.866, 7.083, 5.859], [9.48, 8.966, 7.883], [8.681, 2.098, 3.701], [7.424, 2.655, 9.523], [2.202, 6.272, 9.034], [5.589, 1.35, 7.317], [5.258, 6.264, 7.598], [9.061, 2.047, 0.955], [5.237, 7.448, 4.407], [6.533, 4.208, 7.9], [0.882, 3.238, 2.708], [4.279, 2.123, 9.539], [7.4, 6.58, 2.361], [6.415, 3.112, 5.618], [8.866, 4.355, 2.289], [1.231, 9.541, 5.817], [1.764, 3.967, 5.608], [6.108, 1.082, 3.738], [4.542, 6.288, 2.117], [9.502, 9.983, 4.485], [1.927, 8.585, 8.049], [2.103, 1.694, 0.74], [8.139, 0.043, 10.273], [7.222, 5.562, 5.285], [2.934, 1.291, 7.71], [4.461, 7.317, 10.07], [7.819, 6.765, 7.413], [6.811, 7.867, 9.287], [6.184, 4.003, 2.864], [0.575, 1.569, 6.171], [8.032, 5.703, 10.195], [2.493, 8.955, 0.331], [7.853, 0.855, 5.946], [9.825, 4.819, 4.613], [0.518, 4.692, 0.535], [5.937, 8.709, 6.938], [3.566, 4.037, 7.573], [7.803, 10.159, 2.345], [3.797, 2.483, 5.331], [9.258, 1.493, 7.965], [3.323, 7.954, 5.747]], "Si": [[8.776, 9.675, 1.114], [4.417, 0.929, 8.373], [1.919, 8.184, 6.519], [7.708, 1.563, 0.267], [3.336, 3.949, 5.922], [6.366, 7.47, 7.78]], "Zr": [[7.696, 3.888, 3.996], [2.36, 0.885, 5.419], [9.478, 6.036, 1.349], [9.638, 10.446, 6.569]]}}, "structure_relaxed_by_dft": {"cubic_cell_side_angstrom": 10.409, "positions_angstrom": {"Al": [[9.619, 2.725, 2.342], [5.857, 4.89, 6.303], [5.062, 8.88, 5.408], [5.337, 1.561, 5.283], [4.258, 9.056, 0.166], [5.898, 0.097, 2.207], [4.092, 1.827, 0.849], [0.972, 4.382, 4.049], [7.833, 0.396, 4.109], [2.716, 2.823, 8.694], [1.698, 7.845, 9.584], [0.907, 5.02, 9.24], [6.98, 4.368, 9.548], [4.916, 4.567, 1.878], [1.912, 3.479, 1.181], [10.297, 2.736, 7.273]], "Hf": [[9.356, 5.851, 6.264], [3.377, 6.914, 3.693], [7.224, 7.373, 4.136], [7.432, 2.362, 7.317], [0.218, 8.348, 4.181], [1.855, 10.292, 1.77], [6.295, 7.062, 0.733], [4.026, 5.54, 9.111], [8.919, 7.471, 9.034]], "O": [[10.069, 5.834, 8.181], [4.252, 0.037, 5.34], [1.833, 0.738, 3.548], [8.402, 8.076, 0.674], [0.175, 7.258, 10.233], [8.958, 7.526, 5.145], [10.053, 7.189, 2.745], [5.656, 8.862, 1.34], [6.151, 1.464, 0.992], [2.132, 8.457, 3.172], [4.605, 9.973, 9.14], [1.016, 3.399, 8.404], [6.736, 9.274, 4.452], [10.3, 9.881, 1.471], [4.31, 5.06, 5.321], [2.775, 4.095, 10.002], [5.551, 4.89, 0.115], [3.708, 3.312, 1.788], [4.052, 0.212, 1.611], [2.09, 5.511, 3.39], [8.94, 3.758, 6.773], [0.891, 7.038, 5.849], [9.476, 8.939, 7.886], [8.661, 2.089, 3.692], [7.352, 2.636, 9.477], [2.195, 6.243, 8.966], [5.556, 1.345, 7.265], [5.228, 6.264, 7.543], [8.997, 2.026, 0.932], [5.238, 7.41, 4.38], [6.488, 4.21, 7.868], [0.881, 3.194, 2.699], [4.281, 2.113, 9.496], [7.382, 6.536, 2.362], [6.376, 3.125, 5.594], [8.845, 4.318, 2.264], [1.228, 9.506, 5.812], [1.721, 3.962, 5.594], [6.084, 1.109, 3.714], [4.527, 6.259, 2.106], [9.469, 9.964, 4.457], [1.955, 8.57, 8.037], [2.114, 1.684, 0.705], [8.062, 0.025, 10.212], [7.194, 5.566, 5.267], [2.916, 1.273, 7.684], [4.437, 7.278, 10.038], [7.798, 6.748, 7.392], [6.776, 7.841, 9.257], [6.182, 3.998, 2.855], [0.555, 1.566, 6.157], [7.995, 5.679, 10.164], [2.486, 8.901, 0.342], [7.807, 0.859, 5.921], [9.768, 4.819, 4.578], [0.54, 4.663, 0.547], [5.94, 8.707, 6.888], [3.551, 4.013, 7.537], [7.774, 10.139, 2.326], [3.769, 2.491, 5.291], [9.204, 1.489, 7.95], [3.333, 7.931, 5.73]], "Si": [[8.733, 9.638, 1.093], [4.404, 0.91, 8.338], [1.93, 8.154, 6.511], [7.639, 1.543, 0.255], [3.298, 3.947, 5.895], [6.343, 7.462, 7.74]], "Zr": [[7.698, 3.896, 3.989], [2.337, 0.898, 5.393], [9.455, 6.011, 1.353], [9.588, 10.404, 6.55]]}}, "run_times": ["melt and quench on the learned potential PET-MAD-S 1.6 (with VASP's single points, to correct its pressure), 6 runs (97 to 102 atoms): 5,084 to 9,630 s each on 4 vCPUs (AMD EPYC).", "r²SCAN+rVV10 relaxation in VASP, 6 runs (97 to 102 atoms): 201 to 287 s each on 16 vCPUs (AMD EPYC, Intel Xeon).", "r²SCAN response to a field in VASP, 4 runs (97 to 102 atoms): 818 to 2,342 s each on 16 vCPUs (AMD EPYC, Intel Xeon).", "r²SCAN+rVV10 force constants in VASP, 4 runs (97 to 102 atoms): 391 to 710 s each on 16 vCPUs (AMD EPYC, Intel Xeon).", "r²SCAN+rVV10 elastic constants in VASP, 6 runs (97 to 102 atoms): 630 to 1,405 s each on 16 vCPUs (AMD EPYC, Intel Xeon).", "HSE06 levels in VASP, 4 runs (97 to 102 atoms): 121 to 175 s each on 16 vCPUs (AMD EPYC, Intel Xeon).", "r²SCAN optical spectrum in VASP, 4 runs (97 to 102 atoms): 432 to 716 s each on 16 vCPUs (AMD EPYC, Intel Xeon)."]}